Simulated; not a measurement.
{"formula": "MgNiO3", "space_group": "R-3", "property": "Bader charges", "method": {"name": "r²SCAN+U (U = 2.4 eV on Ni), with Bader's analysis of the density", "program": "our DFT code", "known_error": "In our tests on over 100 crystals, our DFT code's and VASP's mean charges of an element differed by 0.01 e in the median, and by about 0.3 e at most, in perchlorates, where our DFT code's match a calculation with all the electrons."}, "notes": ["A Bader charge is not an oxidation state: in a salt it's usually smaller, and in an alloy it also counts how the atoms share the space.", "Our own script averages the atoms' charges, and gives any maximum of the density on a bond between two like atoms of a non-metal or metalloid to those atoms.", "The remaining notes are on the crystal's structure and ground state.", "In a compound of low-spin Fe, Co or Ni without moments, the gap in r²SCAN+U can be too wide as well as too narrow."], "values": {"mean_charges_e": {"Mg": 1.75, "Ni": 1.57, "O": -1.11}, "mean_basin_volumes_Å3": {"Mg": 4.6, "Ni": 6.7, "O": 11.7}}, "structure": {"cell": {"a": 4.879, "c": 13.52}, "sites": [["Mg", "6c", 0, 0, 0.1393], ["Ni", "6c", 0, 0, 0.3396], ["O", "18f", 0.0182, 0.3778, 0.923]], "relaxed_in": "r²SCAN+U (U = 2.4 eV on Ni)", "starting_structure": "a guess, made by putting other elements into another crystal's structure, and relaxing or resizing it with learned potentials"}, "ground_state": {"method": "r²SCAN+U", "program": "our DFT code", "energy_above_hull_meV_per_atom": 78, "magnetic_order": "none"}, "run_times": {"this_property": ["Our DFT code, r²SCAN+U single point with Bader charges (10 atoms, 432 k-points): 18 s on 4 vCPUs (AMD EPYC)."]}}